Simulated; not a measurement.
{"series": "Responses to fields and strains: Hf0.5Zr0.5O2 with 1 X on cation sites and 1 anion vacancy, in a cell of 32 formula units, as a (111) film at +3% strain", "what_changes": "the element X", "about": "These values are gathered from the members' own records, and the series may have further members that aren't given here. A pair of members is compared in the methods that have both. The methods disagree on it if two put it in opposite orders, each by more than any stated margin, and it's otherwise too close to tell if one is within that margin. Signs are counted likewise. A percentage is null where the mean size is within the margin. Agreement between methods doesn't show that they're right.", "quantities": [{"quantity": "the polar phase's static permittivity normal to the film", "methods_and_checks": ["DFT, for one domain at 0 K, from structures that the learned potential PET-MAD proposed. Each functional has its own relaxations. Against measurements, the static permittivity of stress-free cells in r²SCAN+rVV10 had errors of −31 to +145% (8 values) in HfO2 and its alloys and −11 to +27% (6 values) in ZrO2 and its alloys."], "members": [{"member": "Sr", "r²SCAN+rVV10": 28.4, "r²SCAN": 29.2, "PBEsol": 29.8, "LDA": 28.0}, {"member": "Mg", "r²SCAN+rVV10": 26.4, "r²SCAN": 26.8, "PBEsol": 28.5, "LDA": 26.9}, {"member": "Ca", "r²SCAN+rVV10": 26.9, "r²SCAN": 28.2, "PBEsol": 28.9, "LDA": 26.2}, {"member": "Ba", "r²SCAN+rVV10": 25.5, "r²SCAN": 27.7, "PBEsol": 27.1, "LDA": 25.3}], "agreement": {"margin": 0.3, "all methods": {"on_each_member's_sign": {"agree": 4, "disagree": 0}, "on_each_pair's_order": {"agree": 4, "disagree": 2}}, "r²SCAN against r²SCAN+rVV10": {"on_each_member's_sign": {"agree": 4, "disagree": 0}, "on_each_pair's_order": {"agree": 5, "disagree": 1}, "mean_difference": 1.18, "mean_absolute_difference_as_percent_of_the_mean_size": 4.4, "mean_absolute_difference_in_changes_between_members_as_percent_of_their_mean_size": 64.1}, "PBEsol against r²SCAN+rVV10": {"on_each_member's_sign": {"agree": 4, "disagree": 0}, "on_each_pair's_order": {"agree": 6, "disagree": 0}, "mean_difference": 1.78, "mean_absolute_difference_as_percent_of_the_mean_size": 6.6, "mean_absolute_difference_in_changes_between_members_as_percent_of_their_mean_size": 27.2}, "LDA against r²SCAN+rVV10": {"on_each_member's_sign": {"agree": 4, "disagree": 0}, "on_each_pair's_order": {"agree": 5, "disagree": 1}, "mean_difference": -0.2, "mean_absolute_difference_as_percent_of_the_mean_size": 1.7, "mean_absolute_difference_in_changes_between_members_as_percent_of_their_mean_size": 41.3}}}, {"quantity": "the polar phase's e33, in C/m²", "methods_and_checks": ["DFT, for one domain at 0 K, from structures that the learned potential PET-MAD proposed. Each functional has its own relaxations. Signs are for an axis along the polarisation, as counted from the fluorite structure. This quantity wasn't checked against measurements in HfO2 or ZrO2."], "members": [{"member": "Sr", "r²SCAN+rVV10": -1.58, "r²SCAN": -1.94, "PBEsol": -1.48, "LDA": -1.2}, {"member": "Mg", "r²SCAN+rVV10": -1.32, "r²SCAN": -1.75, "PBEsol": -1.24, "LDA": -1.13}, {"member": "Ca", "r²SCAN+rVV10": -1.27, "r²SCAN": -1.56, "PBEsol": -1.22, "LDA": -1.09}, {"member": "Ba", "r²SCAN+rVV10": -1.86, "r²SCAN": -2.8, "PBEsol": -1.78, "LDA": -1.54}], "agreement": {"margin": 0.015, "all methods": {"on_each_member's_sign": {"agree": 4, "disagree": 0}, "on_each_pair's_order": {"agree": 6, "disagree": 0}}, "r²SCAN against r²SCAN+rVV10": {"on_each_member's_sign": {"agree": 4, "disagree": 0}, "on_each_pair's_order": {"agree": 6, "disagree": 0}, "mean_difference": -0.505, "mean_absolute_difference_as_percent_of_the_mean_size": 33.5, "mean_absolute_difference_in_changes_between_members_as_percent_of_their_mean_size": 99.5}, "PBEsol against r²SCAN+rVV10": {"on_each_member's_sign": {"agree": 4, "disagree": 0}, "on_each_pair's_order": {"agree": 6, "disagree": 0}, "mean_difference": 0.0775, "mean_absolute_difference_as_percent_of_the_mean_size": 5.1, "mean_absolute_difference_in_changes_between_members_as_percent_of_their_mean_size": 7.4}, "LDA against r²SCAN+rVV10": {"on_each_member's_sign": {"agree": 4, "disagree": 0}, "on_each_pair's_order": {"agree": 6, "disagree": 0}, "mean_difference": 0.268, "mean_absolute_difference_as_percent_of_the_mean_size": 17.7, "mean_absolute_difference_in_changes_between_members_as_percent_of_their_mean_size": 36.0}}}, {"quantity": "the polar phase's d33 with its plane clamped, in pm/V", "methods_and_checks": ["DFT, for one domain at 0 K, from structures that the learned potential PET-MAD proposed. Each functional has its own relaxations. Signs are for an axis along the polarisation, as counted from the fluorite structure. This quantity wasn't checked against measurements in HfO2 or ZrO2."], "members": [{"member": "Sr", "r²SCAN+rVV10": 3.18, "r²SCAN": 2.27, "PBEsol": 3.68, "LDA": 3.94}, {"member": "Mg", "r²SCAN+rVV10": 3.42, "r²SCAN": 2.18, "PBEsol": 5.06, "LDA": 4.28}, {"member": "Ca", "r²SCAN+rVV10": 2.46, "r²SCAN": 2.6, "PBEsol": 3.66, "LDA": 2.54}, {"member": "Ba", "r²SCAN+rVV10": -0.93, "r²SCAN": -2.45, "PBEsol": -0.53, "LDA": 0.38}], "agreement": {"margin": 0.05, "all methods": {"on_each_member's_sign": {"agree": 3, "disagree": 1}, "on_each_pair's_order": {"agree": 3, "disagree": 3}}, "r²SCAN against r²SCAN+rVV10": {"on_each_member's_sign": {"agree": 4, "disagree": 0}, "on_each_pair's_order": {"agree": 3, "disagree": 3}, "mean_difference": -0.882, "mean_absolute_difference_as_percent_of_the_mean_size": 38.1, "mean_absolute_difference_in_changes_between_members_as_percent_of_their_mean_size": 38.6}, "PBEsol against r²SCAN+rVV10": {"on_each_member's_sign": {"agree": 4, "disagree": 0}, "on_each_pair's_order": {"agree": 5, "disagree": 0, "too_close_to_tell": 1}, "mean_difference": 0.935, "mean_absolute_difference_as_percent_of_the_mean_size": 37.4, "mean_absolute_difference_in_changes_between_members_as_percent_of_their_mean_size": 32.1}, "LDA against r²SCAN+rVV10": {"on_each_member's_sign": {"agree": 3, "disagree": 1}, "on_each_pair's_order": {"agree": 6, "disagree": 0}, "mean_difference": 0.753, "mean_absolute_difference_as_percent_of_the_mean_size": 30.1, "mean_absolute_difference_in_changes_between_members_as_percent_of_their_mean_size": 27.5}}}, {"quantity": "the tetragonal phase's static permittivity normal to the film, with its fourfold axis at about 55° to the film's normal", "methods_and_checks": ["DFT, for one domain at 0 K, from structures that the learned potential PET-MAD proposed. Each functional has its own relaxations. Against measurements, the static permittivity of stress-free cells in r²SCAN+rVV10 had errors of −31 to +145% (8 values) in HfO2 and its alloys and −11 to +27% (6 values) in ZrO2 and its alloys."], "members": [{"member": "Sr", "note": "In every method the tetragonal cell has distorted with the cell's own period, and only 15 to 22% of the Hf and Zr that could have eight bonds keep them. That can halve its permittivity.", "r²SCAN+rVV10": 26.6, "r²SCAN": 26.5, "PBEsol": 27.3, "LDA": 26.0}, {"member": "Mg", "note": "In every method the tetragonal cell has distorted with the cell's own period, and only 22 to 33% of the Hf and Zr that could have eight bonds keep them. That can halve its permittivity.", "r²SCAN+rVV10": 24.5, "r²SCAN": 29.4, "PBEsol": 25.9, "LDA": 23.5}, {"member": "Ba", "note": "In every method the tetragonal cell has distorted with the cell's own period, and only 7 to 22% of the Hf and Zr that could have eight bonds keep them. That can halve its permittivity.", "r²SCAN+rVV10": 24.6, "r²SCAN": 25.0, "PBEsol": 25.9, "LDA": 24.5}], "agreement": {"margin": 0.3, "all methods": {"on_each_member's_sign": {"agree": 3, "disagree": 0}, "on_each_pair's_order": {"agree": 1, "disagree": 2}}, "r²SCAN against r²SCAN+rVV10": {"on_each_member's_sign": {"agree": 3, "disagree": 0}, "on_each_pair's_order": {"agree": 1, "disagree": 1, "too_close_to_tell": 1}, "mean_difference": 1.73, "mean_absolute_difference_as_percent_of_the_mean_size": 7.1, "mean_absolute_difference_in_changes_between_members_as_percent_of_their_mean_size": 238.1}, "PBEsol against r²SCAN+rVV10": {"on_each_member's_sign": {"agree": 3, "disagree": 0}, "on_each_pair's_order": {"agree": 2, "disagree": 0, "too_close_to_tell": 1}, "mean_difference": 1.13, "mean_absolute_difference_as_percent_of_the_mean_size": 4.5, "mean_absolute_difference_in_changes_between_members_as_percent_of_their_mean_size": 33.3}, "LDA against r²SCAN+rVV10": {"on_each_member's_sign": {"agree": 3, "disagree": 0}, "on_each_pair's_order": {"agree": 2, "disagree": 0, "too_close_to_tell": 1}, "mean_difference": -0.567, "mean_absolute_difference_as_percent_of_the_mean_size": 2.2, "mean_absolute_difference_in_changes_between_members_as_percent_of_their_mean_size": 42.9}}}, {"quantity": "the monoclinic phase's static permittivity normal to the film, with its long axis (when stress-free) at about 55° to the film's normal, its twofold axis at about 55° to the film's normal and the normal within its obtuse angle", "methods_and_checks": ["DFT, for one domain at 0 K, from structures that the learned potential PET-MAD proposed. Each functional has its own relaxations. Against measurements, the static permittivity of stress-free cells in r²SCAN+rVV10 had errors of −31 to +145% (8 values) in HfO2 and its alloys and −11 to +27% (6 values) in ZrO2 and its alloys."], "members": [{"member": "Sr", "r²SCAN+rVV10": 20.5, "r²SCAN": 20.9, "PBEsol": 21.3, "LDA": 20.1}, {"member": "Mg", "r²SCAN+rVV10": 20.1, "r²SCAN": 20.5, "PBEsol": 21.0, "LDA": 19.9}, {"member": "Ca", "r²SCAN+rVV10": 20.2, "r²SCAN": 20.6, "PBEsol": 21.1, "LDA": 19.9}, {"member": "Ba", "r²SCAN+rVV10": 20.7, "r²SCAN": 21.1, "PBEsol": 21.6, "LDA": 20.4}], "agreement": {"margin": 0.2, "all methods": {"on_each_member's_sign": {"agree": 4, "disagree": 0}, "on_each_pair's_order": {"agree": 2, "disagree": 0, "too_close_to_tell": 4}}, "r²SCAN against r²SCAN+rVV10": {"on_each_member's_sign": {"agree": 4, "disagree": 0}, "on_each_pair's_order": {"agree": 4, "disagree": 0, "too_close_to_tell": 2}, "mean_difference": 0.4, "mean_absolute_difference_as_percent_of_the_mean_size": 2.0, "mean_absolute_difference_in_changes_between_members_as_percent_of_their_mean_size": 0.0}, "PBEsol against r²SCAN+rVV10": {"on_each_member's_sign": {"agree": 4, "disagree": 0}, "on_each_pair's_order": {"agree": 3, "disagree": 0, "too_close_to_tell": 3}, "mean_difference": 0.875, "mean_absolute_difference_as_percent_of_the_mean_size": 4.3, "mean_absolute_difference_in_changes_between_members_as_percent_of_their_mean_size": 14.3}, "LDA against r²SCAN+rVV10": {"on_each_member's_sign": {"agree": 4, "disagree": 0}, "on_each_pair's_order": {"agree": 2, "disagree": 0, "too_close_to_tell": 4}, "mean_difference": -0.3, "mean_absolute_difference_as_percent_of_the_mean_size": 1.5, "mean_absolute_difference_in_changes_between_members_as_percent_of_their_mean_size": 28.6}}}]}